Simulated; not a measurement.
{"formula": "Mg(HSeO3)2", "space_group": "P2_1/c", "property": "Seebeck coefficient against doping and temperature", "of": {"carriers": "holes"}, "method": {"name": "Boltzmann equation at a constant relaxation time, on HSE06's bands with spin–orbit coupling, as our own script fitted them to its levels and r²SCAN's", "program": "The DFT code and BoltzTraP2 26.3.1", "known_error": "In our only tests with gaps over 1 eV in r²SCAN, on three oxides and TiCoSb, whose gaps reach 2.2 eV, it fell short of all 14 measured coefficients, typically by a third. Our checks add no k-points between the lines that a note describes, so a value can occasionally be off by several times what they show, above all where many bands cross near an edge, as in a supercell."}, "notes": ["Each mass is that of one parabolic band with as many holes and the same conductivity or Seebeck coefficient.", "The values without an axis are for grains of all orientations side by side. In so low a symmetry the axes are the conductivity's principal ones, which are found anew at each doping and temperature.", "While one sign of carrier conducts, the coefficient depends on how the relaxation time changes with energy, and not on its length. The second set of values has scattering in proportion to the density of states, which in doped crystals missed measurements by more, nearly always falling short, and sometimes had the wrong sign.", "Doping only moves the Fermi level in the static crystal's bands, which is crude at 10²¹ per cm³. Phonon drag and polarons are left out, and whether the crystal can be so doped or so heated isn't calculated.", "The remaining notes are on the crystal's structure and ground state.", "The gap in r²SCAN is typically 20 to 30% too narrow, by our tests."], "caution": "Some of these results are doubtful; see the notes after them.", "values": {"net_doping_per_cm3": [1e+18, 1e+19, 1e+20, 1e+21], "seebeck_coefficient_microvolt_per_K": {"300 K": [771, 572, 374, 178], "600 K": [808, 610, 411, 210], "900 K": [825, 627, 428, 227]}, "seebeck_coefficient_with_scattering_by_density_of_states_microvolt_per_K": {"300 K": [742, 544, 346, 155], "600 K": [800, 601, 403, 204], "900 K": [833, 634, 436, 238]}, "seebeck_coefficient_by_axis_microvolt_per_K": {"best conducting": {"300 K": [779, 580, 382, 184], "600 K": [812, 614, 415, 213], "900 K": [825, 627, 428, 226]}, "second": {"300 K": [760, 561, 363, 165], "600 K": [796, 598, 399, 197], "900 K": [817, 618, 420, 218]}, "third": {"300 K": [768, 570, 373, 192], "600 K": [832, 634, 436, 237], "900 K": [863, 664, 466, 267]}}, "conductivity_over_relaxation_time_1e18_per_ohm_m_s": {"300 K": [0.0034, 0.034, 0.34, 3.2], "600 K": [0.0023, 0.023, 0.23, 2.1], "900 K": [0.0017, 0.017, 0.17, 1.6]}, "conductivity_over_relaxation_time_by_axis_1e18_per_ohm_m_s": {"best conducting": {"300 K": [0.0059, 0.058, 0.58, 5.6], "600 K": [0.0041, 0.041, 0.41, 3.9], "900 K": [0.003, 0.03, 0.3, 2.8]}, "second": {"300 K": [0.0039, 0.038, 0.38, 3.4], "600 K": [0.0023, 0.023, 0.23, 2.1], "900 K": [0.0016, 0.016, 0.16, 1.5]}, "third": {"300 K": [0.00065, 0.0064, 0.063, 0.56], "600 K": [0.00048, 0.0048, 0.048, 0.46], "900 K": [0.0004, 0.004, 0.04, 0.39]}}, "fermi_level_below_the_valence_band_top_eV": {"300 K": [-0.18, -0.12, -0.06, 0.01], "600 K": [-0.41, -0.29, -0.17, -0.04], "900 K": [-0.65, -0.47, -0.29, -0.1]}, "conductivity_mass_in_electron_masses": {"300 K": [8.2, 8.2, 8.2, 8.8], "600 K": [12, 12, 12, 13], "900 K": [17, 17, 17, 18]}, "seebeck_mass_in_electron_masses": {"300 K": [8.6, 8.6, 8.5, 7.9], "600 K": [5.7, 5.7, 5.7, 5.2], "900 K": [4.4, 4.4, 4.3, 4.0]}, "highest_power_factor_over_relaxation_time_1e10_W_per_m_K2_s": {"300 K": 10, "600 K": 9.4, "900 K": 8.0}, "doping_at_that_power_factor_per_cm3": {"300 K": 1e+21, "600 K": 1e+21, "900 K": 1e+21}, "seebeck_coefficient_at_that_power_factor_microvolt_per_K": {"300 K": 181, "600 K": 210, "900 K": 227}, "gap_of_these_bands_eV": 5.94}, "structure": {"cell": {"a": 5.575, "b": 5.259, "c": 10.552, "beta": 120.9}, "sites": [["Mg", "2a", 0, 0, 0], ["H", "4e", 0.2968, 0.0394, 0.5273], ["Se", "4e", 0.3226, 0.6824, 0.3348], ["O", "4e", 0.1745, 0.5753, 0.7202], ["O", "4e", 0.2572, 0.7527, 0.9714], ["O", "4e", 0.3141, 0.2165, 0.5677]], "relaxed_in": "r²SCAN", "starting_structure": "a calculated one from the Materials Project"}, "ground_state": {"method": "r²SCAN", "program": "dft", "energy_above_hull_meV_per_atom": 0, "magnetic_order": "none"}, "notes_on_the_results": {"notes": ["The holes are so heavy that they may hop rather than move in bands, which the calculation assumes.", "The bands are r²SCAN's, corrected by a fit to HSE06's own levels at 38 k-points. Near the edges the fit misses a point that is left out of it by about 2 meV, on average.", "The bands have a gap of 5.94 eV, against a gap of 4.88 eV in r²SCAN with spin–orbit coupling.", "Within 0.3 eV of their top, the valence bands have maxima at the zone-boundary point k = (0.5, 0.5, 0) (one valley, shared by 2 bands). Here k is in the reciprocal axes of the conventional cell. Valleys with a barrier of under 15 meV between them count as one. Where two bands cross, the interpolation can make the crossing look like a valley.", "The sums count the calculated bands' states within 1.2 eV of the band edges, with BoltzTraP2's limit on the Fermi function's argument (fd._FD_XMAX) set to 60. For the second set, our script finds the mean squared velocity at each energy in bins of 0.005 meV, on up to eight randomly shifted k-meshes.", "BoltzTraP2 interpolated the bands from 351 k-points that symmetry leaves distinct, and misses further points near the edges by about 1 meV. The crystal's lattice planes lie up to 9.1 Å apart, so each k-point near a band edge was put on a line of 12 across the zone, at right angles to those planes. As a check, the sums were repeated with lines of half as many, and with a Fourier series that is smoother from one line to the next, each time with other random shifts. That changes the given tables of Seebeck coefficients and conductivities by 2% or less, with a coefficient's size taken as at least 86 μV/K and at most 500.", "The highest power factor is sought among the dopings of 10¹⁷ to 10²¹ per cm³ that give the coefficient the carriers' own sign, and leave the Fermi level within 0.5 eV of the gap. At 600 and 900 K it is still rising at one of those limits."]}, "run_times": {"this_property": ["r²SCAN+SOC single point with band energies, 4 runs (22 atoms, 36 k-points): from 20 s (bands at 8 k-points) to 47 s (bands at 49 k-points) on 16 vCPUs (Intel Xeon), summing to 2.2 min.", "Gaussian-process model of a hybrid's correction to the bands, 3 runs: 2 s each on 4 vCPUs (AMD EPYC), summing to 6 s.", "HSE06+SOC single point with band energies, 3 runs (22 atoms, 18 k-points, light settings): from 39 s to 1.9 min (both of those: bands at 9 k-points) on 32 vCPUs, summing to 4.3 min.", "r²SCAN+SOC single point with band energies, 3 runs (22 atoms, 36 k-points): from 38 s (bands at 87 k-points) to 86 s (bands at 86 k-points) on 16 vCPUs (Intel Xeon), summing to 2.9 min.", "BoltzTraP2, band interpolation and Boltzmann transport, 3 runs (22 atoms, 15 bands): from 23 s to 30 s (both of those: 351 irreducible k-points) on 4 vCPUs (AMD EPYC), summing to 80 s.", "BoltzTraP2, band interpolation and search for valleys (22 atoms, 15 bands, 97 irreducible k-points): 3 s on 4 vCPUs (AMD EPYC).", "Together these used 3.7 vCPU-hours."]}}